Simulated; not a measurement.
{"formula": "YCo5Ga7", "space_group": "Imm2", "property": "Bader charges", "method": {"name": "r²SCAN, with Bader's analysis of the density", "program": "our DFT code", "known_error": "In our tests on over 100 crystals, our DFT code's and VASP's mean charges of an element differed by 0.01 e in the median, and by about 0.3 e at most, in perchlorates, where our DFT code's match a calculation with all the electrons."}, "notes": ["Sites are numbered by element in the order of the structure's list, and are given only where an element's atoms differ by 0.05 e or more.", "A Bader charge is not an oxidation state: in a salt it's usually smaller, and in an alloy it also counts how the atoms share the space.", "Our own script averages the atoms' charges, and gives any maximum of the density on a bond between two like atoms of a non-metal or metalloid to those atoms.", "Electrons between the atoms, as in an electride, count as an atom's unless the density has a maximum there.", "The remaining notes are on the crystal's structure and ground state.", "r²SCAN puts the magnetic metals Cr, Fe and Co too low in energy beside many of their compounds, so one that has been made can seem unstable, most of all where that element is among its competing phases.", "r²SCAN can give a metal moments that are too large, or that the real one lacks, and can choose the wrong order."], "values": {"mean_charges_e": {"Y": 1.64, "Co": -0.28, "Ga": -0.03}, "charges_of_unlike_sites_e": {"Co1": -0.24, "Co2": -0.29, "Ga1": -0.06, "Ga2": -0.02, "Ga3": -0.04, "Ga4": -0.07, "Ga5": 0.02}, "mean_basin_volumes_Å3": {"Y": 14.4, "Co": 12.9, "Ga": 14.6}}, "structure": {"cell": {"a": 4.932, "b": 8.659, "c": 8.496}, "sites": [["Y", "2a", 0, 0, 0], ["Co", "2b", 0, 0.5, 0.275], ["Co", "8e", 0.2445, 0.2556, 0.7526], ["Ga", "2a", 0, 0, 0.3531], ["Ga", "2a", 0, 0, 0.662], ["Ga", "2b", 0, 0.5, 0.7336], ["Ga", "4d", 0, 0.2988, 0.4931], ["Ga", "4d", 0, 0.3466, 0.0175]], "relaxed_in": "r²SCAN", "starting_structure": "a calculated one from the Alexandria database"}, "ground_state": {"method": "r²SCAN", "program": "our DFT code", "energy_above_hull_meV_per_atom": 39, "magnetic_order": "ferromagnetic"}, "run_times": {"this_property": ["Our DFT code, r²SCAN single point with Bader charges (13 atoms, 500 k-points, spin-polarised): 88 s on 16 vCPUs (AMD EPYC)."]}}